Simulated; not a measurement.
{"formula": "C8H4F4N2O4", "space_group": "C2/c", "property": "Bader charges", "method": {"name": "r²SCAN+rVV10, with Bader's analysis of the density", "program": "our DFT code", "known_error": "In our tests on over 100 crystals, our DFT code's and VASP's mean charges of an element differed by 0.01 e in the median, and by about 0.3 e at most, in perchlorates, where our DFT code's match a calculation with all the electrons."}, "notes": ["Sites are numbered by element in the order of the structure's list, and are given only where an element's atoms differ by 0.05 e or more.", "A Bader charge is not an oxidation state: in a salt it's usually smaller, and in an alloy it also counts how the atoms share the space.", "Our own script averages the atoms' charges, and gives any maximum of the density on a bond between two like atoms of a non-metal or metalloid to those atoms.", "The remaining notes are on the crystal's structure and ground state.", "In a crystal of molecules, the gap in r²SCAN+rVV10 was typically 35 to 45% narrower than by G₀W₀ in our tests."], "values": {"mean_charges_e": {"C": 0.38, "H": 0.15, "O": -0.48, "N": 0.48, "F": -0.67}, "charges_of_unlike_sites_e": {"C1": 0.6, "C2": 0.1, "C3": 0.61, "C4": 0.22}, "mean_basin_volumes_Å3": {"C": 8.4, "H": 5.4, "O": 16.3, "N": 6.6, "F": 14.4}}, "structure": {"cell": {"a": 17.554, "b": 6.97, "c": 8.366, "beta": 118.35}, "sites": [["C", "8f", 0.0117, 0.1846, 0.4599], ["C", "8f", 0.0703, 0.1315, 0.0699], ["C", "8f", 0.0799, 0.0562, 0.5267], ["C", "8f", 0.1444, 0.267, 0.1426], ["H", "8f", 0.1348, 0.3905, 0.2112], ["H", "8f", 0.2054, 0.1977, 0.234], ["O", "8f", 0.1092, 0.3157, 0.8354], ["O", "8f", 0.2223, 0.4582, 0.0427], ["N", "8f", 0.1594, 0.3534, 0.9931], ["F", "8f", 0.027, 0.3638, 0.4265], ["F", "8f", 0.1565, 0.1164, 0.5491]], "relaxed_in": "r²SCAN+rVV10", "starting_structure": "a measured one from the Crystallography Open Database"}, "ground_state": {"method": "r²SCAN+rVV10", "program": "our DFT code", "energy_above_hull_meV_per_atom": 535, "magnetic_order": "none"}, "notes_on_the_results": {"notes": ["The remaining notes are on the crystal's structure and ground state.", "Its volume ends 7% smaller than in the measured structure from which it began. The calculation leaves out thermal and zero-point expansion."]}, "run_times": {"this_property": ["Our DFT code, r²SCAN+rVV10 single point with Bader charges (44 atoms, 96 k-points): 36 s on 16 vCPUs (Intel Xeon)."]}}